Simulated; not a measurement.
{"formula": "NpCl4", "space_group": "I4_1/amd", "property": "relaxed structure and formation energy", "method": {"name": "r²SCAN+rVV10", "program": "dft", "known_error": "On compounds of Pa to Cm in our tests, with or without rVV10, it missed over 50 measured formation enthalpies by 0.07 to 0.08 eV per atom and 147 volumes by 2.2% on average."}, "notes": ["A learned potential took the relaxation's first steps, and DFT finished it. No distortion of lower symmetry was looked for, except any that an order of spins or orbitals brings, so the crystal may be unstable against one.", "The values with spin–orbit coupling rest on a further run, with no atom moved and the spins started along c. All the others leave it out. With Pa to Cm we haven't tested the coupling's effect on the formation energy against measurement, and it can differ much between functionals and between programs.", "The hull is built from a list of measured and predicted phases of these elements, in the same method. Most of those were relaxed by a learned potential and then loosely by DFT, which in a few left the potential's cell as it was.", "In our tests the cohesive energies of Th to Cm missed by up to 1 eV per atom.", "The formation energy is relative to α-Np and Cl₂ molecules.", "A partly filled 5f shell has several states in r²SCAN, and a calculation can end in one that is up to 0.1 eV per atom above the lowest, with another gap and another ranking of the magnetic orders.", "The moments on neptunium are the spins alone, without the orbital moment, which opposes the spin and is usually as large or larger. The real moments on neptunium, and their order, may be quite different, or they may vanish.", "Neptunium has no stable isotope, so this crystal is radioactive.", "r²SCAN+rVV10 can choose the wrong magnetic order, or give one to a crystal that really has none."], "caution": "Some of these results are doubtful; see the notes after them.", "structure": {"origin_choice": 2, "cell": {"a": 8.283, "c": 7.454}, "sites": [["Np", "4a", 0, 0.75, 0.125], ["Cl", "16h", 0, 0.0622, 0.1974]], "relaxed_in": "r²SCAN+rVV10", "before_relaxation": {"source": "a measured one from the Crystallography Open Database", "space_group": "I4_1/amd", "origin_choice": 2, "cell": {"a": 8.25, "c": 7.457}, "sites": [["Np", "4a", 0, 0.75, 0.125], ["Cl", "16h", 0, 0.058, 0.204]]}}, "values": {"formation_energy_eV_per_atom": -2.182, "energy_above_hull_meV_per_atom": 0, "cohesive_energy_eV_per_atom": 4.21, "band_gap_eV": 1.11, "gap_is_direct": true, "least_direct_gap_eV": 1.11, "density_g_per_cm3": 4.92, "volume_Å3_per_atom": 25.57, "magnetic_order": "ferromagnetic", "kind_of_order_is_decided_in_this_method": false, "net_moment_μB_per_formula_unit": 3.0, "formation_energy_with_spin_orbit_eV_per_atom": -2.177, "band_gap_with_spin_orbit_eV": 1.1, "dimensions_of_bonding": 3, "is_polar": false, "nearest_neighbours_Å": {"Np–Cl": 2.64}, "neighbours": {"Np": "8 Cl (4 at 2.64 and 4 at 2.86 Å)", "Cl": "2 Np at 2.64 and 2.86 Å (111° apart)"}, "lowest_mixture_of_other_formulas": [{"formula": "NpCl3", "space_group": "P6_3/m", "share_of_atoms": 0.533, "formation_energy_eV_per_atom": -2.533, "structure_is_from": "the Materials Project"}, {"formula": "NpCl6", "space_group": "P-3m1", "share_of_atoms": 0.467, "formation_energy_eV_per_atom": -1.637, "structure_is_by_analogy": true}], "energy_above_that_mixture_meV_per_atom": -67}, "measured": ["Measured at an unlisted temperature: a = 8.250 Å and c = 7.457 Å (Journal of the Chemical Society. Dalton Transactions, Inorganic Chemistry, page 686, 1973; COD 4031207). The relaxed volume is 0.8% larger. In the measured cell, the relaxed fractional coordinates put every atom within 0.06 Å of its measured place.", "Measured: density 4.92 g/cm³.", "Measured: density 4.92 g/cm³ (given as specific gravity).", "Measured: density 4.92 g/cm³ (ThCl4 type, body-centred tetragonal, X-ray density, X-ray diffraction).", "Measured: formation enthalpy -992 kJ/mol, or -2.06 eV/atom (tetragonal, 298 K).", "Measured: formation enthalpy -235.7 kcal/mol (298 K, solution calorimetry).", "Measured: volume 25.38 Å³/atom (diffraction)."], "notes_on_the_results": {"notes": ["Opposed spins lay about as low or lower in the rougher runs, and that order may not have been relaxed in the structure by which parallel spins then gained, so the kind of order isn't decided.", "Through its 8 Cl, Np shares edges with 4 Np.", "Another structure of this formula, one built by analogy with a form of ThCl₄, in space group I4_1/a, lies 4 meV per atom below the crystal, which counts as a tie, and its volume is about 2% smaller.", "The relaxed crystal is itself among the listed phases, one from the Materials Project, and the Materials Project or the COD lists a sample in its space group.", "A distortion to a lower symmetry strains the crystal by up to 0.3% and shifts atoms by up to 0.07 Å, which is averaged out in the structure that is given. Before that averaging, Np has 8 Cl at 2.64 to 2.90 Å.", "The band gap is direct, at the zone-boundary point k = (0.5, 0, 0.5). Both edges of the gap belong to the majority spin. The valence bands are as high at a point near k = (0.41, 0.21, 0.46), to within 0.01 eV. r²SCAN puts the filled 5f levels of neptunium too high and the empty ones too low, so the real gap may be much wider than r²SCAN's, as it was by 1.5 to 2 eV in our tests of three dioxides. Here k is in the reciprocal axes of the conventional cell."]}, "run_times": {"relaxation_and_ground_state": ["r²SCAN+rVV10 single point, 7 runs (10 atoms): from 13 s (72 k-points, light settings) to 60 s (192 k-points, spin-polarised) on 4 vCPUs (AMD EPYC), summing to 3.1 min.", "r²SCAN+rVV10 single point, 11 runs (spin-polarised): from 17 s (20 atoms, 36 k-points, light settings) to 1.9 min (20 atoms, 96 k-points) on 16 vCPUs (AMD EPYC), summing to 8.5 min.", "r²SCAN+rVV10 relaxation, 2 runs (spin-polarised): 32 s (10 atoms, 72 k-points, 6 steps) and 3.4 min (20 atoms, 18 k-points, 8 steps) on 16 vCPUs.", "r²SCAN+rVV10 single point with band energies, 3 runs (10 atoms, 180 k-points, spin-polarised): from 43 s (bands at 35 k-points) to 49 s (bands at 17 k-points) on 16 vCPUs (AMD EPYC), summing to 2.3 min.", "r²SCAN+rVV10 single point with band energies (10 atoms, 3×3×3 k-mesh, bands at 18 k-points, spin-polarised): 64 s on 4 vCPUs (AMD EPYC).", "r²SCAN+rVV10+SOC single point with band energies (10 atoms, 3×3×3 k-mesh, bands at 18 k-points): 63 s on 16 vCPUs (AMD EPYC).", "Together these used 4.5 vCPU-hours."]}}